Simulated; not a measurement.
{"formula": "Cu6TaVS8", "space_group": "P-4m2", "property": "infrared spectrum", "method": {"name": "r²SCAN, from the harmonic vibrations at Γ and the Born charges", "program": "dft", "known_error": "In our tests of r²SCAN on 200 measured infrared and Raman lines of 41 crystals, half of the frequencies were within 1.6% and nine in ten within 7%, soft ones worst, but no intensity was compared with a measurement."}, "notes": ["By symmetry, the optical modes are 5A1 + 3B1, seen in Raman spectra alone; 9B2 + 12E, seen in both Raman and infrared spectra; and 4A2, seen in neither.", "Only a few kinds of bond are examined in naming a mode's motion, so it may also stretch others.", "The lines are at their harmonic, transverse frequencies. Stability away from Γ wasn't calculated. Intensities are areas, averaged over directions and for a mole of the formula as it's written. A relative one has the largest as 100, and is null where symmetry forbids the line. Brackets give the direction of the field that is absorbed. Only the main shares of the kinetic energy are given.", "The values leave out spin–orbit coupling.", "The remaining notes are on the crystal's structure and ground state.", "r²SCAN puts Cu's and Ag's filled d levels too high, so such a compound's gap is typically 0.6 to 1.1 eV too narrow, and can close."], "values": {"infrared_active_lines": 21, "strongest_line_cm-1": 415, "its_intensity_km_per_mol": 327, "total_intensity_km_per_mol": 942, "highest_polar_longitudinal_frequency_cm-1": 459, "lines": [{"frequency_cm-1": 46, "symmetry": "A2", "relative_intensity": null, "raman_active": false, "kinetic_energy": "Cu 75%, S 25%"}, {"frequency_cm-1": 72, "symmetry": "B2 (∥ c)", "relative_intensity": 0, "raman_active": true, "kinetic_energy": "Cu 44%, S 24%, Ta 24%"}, {"frequency_cm-1": 81, "symmetry": "E (⊥ c)", "relative_intensity": 0, "raman_active": true, "kinetic_energy": "Cu 86%"}, {"frequency_cm-1": 89, "symmetry": "A2", "relative_intensity": null, "raman_active": false, "kinetic_energy": "Cu 87%"}, {"frequency_cm-1": 91, "symmetry": "E (⊥ c)", "relative_intensity": 0, "raman_active": true, "kinetic_energy": "Cu 84%, S 15%"}, {"frequency_cm-1": 99, "symmetry": "E (⊥ c)", "relative_intensity": 0, "raman_active": true, "kinetic_energy": "Cu 76%, S 16%"}, {"frequency_cm-1": 118, "symmetry": "B2 (∥ c)", "relative_intensity": 0, "raman_active": true, "kinetic_energy": "Cu 81%, Ta 18%"}, {"frequency_cm-1": 123, "symmetry": "E (⊥ c)", "relative_intensity": 0, "raman_active": true, "kinetic_energy": "Cu 53%, Ta 41%"}, {"frequency_cm-1": 153, "symmetry": "B1", "relative_intensity": null, "raman_active": true, "kinetic_energy": "Cu 80%, S 20%"}, {"frequency_cm-1": 155, "symmetry": "B2 (∥ c)", "relative_intensity": 0, "raman_active": true, "kinetic_energy": "Cu 93%"}, {"frequency_cm-1": 167, "symmetry": "E (⊥ c)", "relative_intensity": 0, "raman_active": true, "kinetic_energy": "Cu 71%"}, {"frequency_cm-1": 178, "symmetry": "A1", "relative_intensity": null, "raman_active": true, "kinetic_energy": "Cu 92%"}, {"frequency_cm-1": 189, "symmetry": "B2 (∥ c)", "relative_intensity": 0, "raman_active": true, "kinetic_energy": "Cu 67%, Ta 18%"}, {"frequency_cm-1": 206, "symmetry": "B2 (∥ c)", "relative_intensity": 2, "raman_active": true, "kinetic_energy": "Cu 39%, S 33%, V 28%"}, {"frequency_cm-1": 208, "symmetry": "E (⊥ c)", "relative_intensity": 6, "raman_active": true, "kinetic_energy": "S 37%, Cu 35%, V 27%"}, {"frequency_cm-1": 215, "symmetry": "A2", "relative_intensity": null, "raman_active": false, "kinetic_energy": "S 82%, Cu 18%", "motion": "stretches Cu–S"}, {"frequency_cm-1": 231, "symmetry": "E (⊥ c)", "relative_intensity": 0, "raman_active": true, "kinetic_energy": "S 87%", "motion": "stretches Cu–S"}, {"frequency_cm-1": 249, "symmetry": "B2 (∥ c)", "relative_intensity": 2, "raman_active": true, "kinetic_energy": "S 81%, Cu 17%", "motion": "stretches Cu–S"}, {"frequency_cm-1": 251, "symmetry": "E (⊥ c)", "relative_intensity": 3, "raman_active": true, "kinetic_energy": "S 85%", "motion": "stretches Cu–S"}, {"frequency_cm-1": 256, "symmetry": "B1", "relative_intensity": null, "raman_active": true, "kinetic_energy": "S 85%", "motion": "stretches Cu–S"}, {"frequency_cm-1": 262, "symmetry": "A1", "relative_intensity": null, "raman_active": true, "kinetic_energy": "S 95%", "motion": "stretches Cu–S"}, {"frequency_cm-1": 268, "symmetry": "A2", "relative_intensity": null, "raman_active": false, "kinetic_energy": "S 80%, Cu 20%", "motion": "stretches Cu–S"}, {"frequency_cm-1": 269, "symmetry": "E (⊥ c)", "relative_intensity": 0, "raman_active": true, "kinetic_energy": "S 83%, Cu 16%", "motion": "stretches Cu–S"}, {"frequency_cm-1": 295, "symmetry": "B2 (∥ c)", "relative_intensity": 3, "raman_active": true, "kinetic_energy": "S 87%", "motion": "stretches Cu–S"}, {"frequency_cm-1": 301, "symmetry": "E (⊥ c)", "relative_intensity": 4, "raman_active": true, "kinetic_energy": "S 91%", "motion": "stretches Cu–S"}, {"frequency_cm-1": 301, "symmetry": "A1", "relative_intensity": null, "raman_active": true, "kinetic_energy": "S 98%", "motion": "stretches Cu–S"}, {"frequency_cm-1": 304, "symmetry": "B1", "relative_intensity": null, "raman_active": true, "kinetic_energy": "S 95%", "motion": "stretches Cu–S"}, {"frequency_cm-1": 396, "symmetry": "A1", "relative_intensity": null, "raman_active": true, "kinetic_energy": "S 99%", "motion": "stretches V–S"}, {"frequency_cm-1": 415, "symmetry": "B2 (∥ c)", "relative_intensity": 46, "raman_active": true, "kinetic_energy": "S 80%, Ta 17%"}, {"frequency_cm-1": 415, "symmetry": "E (⊥ c)", "relative_intensity": 100, "raman_active": true, "kinetic_energy": "S 81%, Ta 17%"}, {"frequency_cm-1": 420, "symmetry": "A1", "relative_intensity": null, "raman_active": true, "kinetic_energy": "S 99%"}, {"frequency_cm-1": 452, "symmetry": "B2 (∥ c)", "relative_intensity": 43, "raman_active": true, "kinetic_energy": "V 51%, S 47%", "motion": "stretches V–S"}, {"frequency_cm-1": 455, "symmetry": "E (⊥ c)", "relative_intensity": 77, "raman_active": true, "kinetic_energy": "V 52%, S 47%", "motion": "stretches V–S"}]}, "structure": {"cell": {"a": 7.685, "c": 5.438}, "sites": [["Cu", "1a", 0, 0, 0], ["Cu", "1b", 0.5, 0.5, 0], ["Cu", "4i", 0.2461, 0.2461, 0.5], ["Ta", "1c", 0.5, 0.5, 0.5], ["V", "1d", 0, 0, 0.5], ["S", "4j", 0.2336, 0, 0.2647], ["S", "4k", 0.2546, 0.5, 0.2562]], "relaxed_in": "r²SCAN", "starting_structure": "a calculated one from the Materials Project"}, "ground_state": {"method": "r²SCAN", "program": "dft", "energy_above_hull_meV_per_atom": 0, "magnetic_order": "none"}, "notes_on_the_results": {"notes": ["The Born charges, as means over directions and each element's atoms, are 0.22 for Cu, 2.33 for Ta, 1.46 for V and −0.64 for S. A line's dipole needn't follow from the mean Born charges, since their principal values run from −0.10 to 0.48 for Cu and from −1.68 to 0.05 for S."]}, "run_times": {"this_property": ["r²SCAN DFPT Γ-point phonons, permittivity and Born charges with their ground state (16 atoms, 72 k-points, further k-points of its own for the field's response): 2.2 min on 16 vCPUs (Intel Xeon)."]}}